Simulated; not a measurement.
{"formula": "Sc3Mg2Zr", "space_group": "P4/mmm", "property": "optical response and colour of a metal", "method": {"name": "r²SCAN", "program": "dft", "known_error": "In our tests on 21 metals, its reflectance near 633 nm missed the measured one by 4 percentage points in the median, but by 19 to 28 in copper, TiN and AuAl₂, and in an earlier test by 38 in VN."}, "notes": ["The spectrum is that of independent particles, without local fields or spin–orbit coupling. The free electrons' damping isn't calculated, but taken as 0.1 eV. The transitions between bands are smeared by 0.1 eV, and their lifetimes, which would smooth peaks and dips, are left out.", "A reflectance is a flat surface's at normal incidence, and the colour is that of its mirror reflection in daylight. They and ε are means over polarisations. The film is free-standing and has that mean ε, and the sunlight is AM1.5G. The sphere is far smaller than the wavelength, and a value for a range is a mean over photon energy.", "The lowest plasmon is taken as the first energy at which ε₁ rises through zero with an ε₂ under 2, or under 5 if that zero is sharp. The strongest peak of energy loss can lie far higher. Over 8 eV ε₁ often grazes zero, so the plasmon can be many eV wide, and another zero could have counted. Its energy hasn't been tested against measurement."], "structure": {"cell": {"a": 3.28, "c": 13.208}, "sites": [["Sc", "1a", 0, 0, 0], ["Sc", "2g", 0, 0, 0.3356], ["Mg", "2h", 0.5, 0.5, 0.1648], ["Zr", "1d", 0.5, 0.5, 0.5]], "relaxed_in": "r²SCAN", "starting_structure": "a calculated one from the Alexandria database"}, "values": {"unscreened_plasma_energy_of_free_electrons_eV": 3.24, "least_unscreened_plasma_energy_over_polarisations_eV": 2.09, "polarisation_of_plasmon_and_onset": "across c", "lowest_plasmon_eV": 13.07, "interband_onset_eV": null, "reflectance_percent": {"450 nm": 54, "550 nm": 53, "633 nm": 58, "650 nm": 59}, "permittivity_at_633_nm": {"ε1": -5.8, "ε2": 16}, "interband_ε2": {"0.5 eV": 59, "0.75 eV": 50, "1 eV": 38, "1.25 eV": 26, "1.5 eV": 20, "2 eV": 16, "3 eV": 10, "5 eV": 5.3}, "plasmonic_quality_−ε1/ε2_at_633_nm": 0.35, "colour_CIELAB": {"L*": 78, "a*": 4, "b*": 1, "C*": 4}, "sunlight_absorbed_by_an_opaque_piece_percent": 40, "daylight_through_a_10_nm_film_percent": 31, "width_of_hyperbolic_range_eV": 0.0, "absorption_of_a_small_sphere_in_water_um2_per_um3": {"400 to 700 nm": 20, "700 to 1350 nm": 5.9}, "mean_interband_ε2_from_800_to_2500_nm": 37}, "ground_state": {"method": "r²SCAN", "program": "dft", "energy_above_hull_meV_per_atom": 10, "magnetic_order": "none"}, "notes_on_the_results": {"notes": ["The free electrons' plasma energy is 3.24 eV (3.7 across c and 2.1 along c). The plasmon is given for light polarised across c, where the crystal conducts best. With the transitions between bands, the lowest plasmon lies at 13.07 eV, where that polarisation's ε₁ rises through zero and ε₂, with the free electrons' part, is 0.27.", "Up to 8 eV, the mean ε₂ of the transitions between bands has a local peak of 7.1 at 5.4 eV. For light polarised across c, the ε₂ of the transitions between bands is already over 1 at 0.3 eV, the lowest energy that is looked at, so no onset is given. A clear window, in which it stays under 1 just above the plasmon, is looked for only where the plasmon lies under 5 eV.", "At 633 nm, depending on the polarisation, it reflects 57% across c and 62% along c, a contrast of 5 points.", "Between 0.5 and 5 eV, a small sphere of it in water absorbs with its most prominent peak at 4.64 eV, where its cross-section for each volume is 92 μm² per μm³ and ε is −2.4 + 5.1i for the polarisation that absorbs most. The sphere's plasmon needs ε₁ near −3.5 and a small ε₂.", "From 0.3 eV, the lowest energy that is looked at, to 0.90 eV, ε₁ is negative for one polarisation and positive for another. But to count as hyperbolic it has to be larger in size than ε₂ in both, and no such range is 0.05 eV wide. Within that stretch it comes nearest at 0.52 eV, where ε is −44 + 61i across c and 16 + 70i along c."]}, "run_times": {"this_property": ["r²SCAN single point with independent-particle optics (6 atoms, 400 k-points, 95 bands, k·p interpolation between the k-points): 53 s on 4 vCPUs (AMD EPYC)."]}}